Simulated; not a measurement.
{"formula": "Mg2B2O5", "space_group": "P-1", "property": "shifts of the vibrations at Γ with pressure", "method": {"name": "harmonic modes at Γ, from force constants by perturbation theory in r²SCAN, in cells with 2% less and more volume, with the shape and atoms relaxed", "program": "The DFT code, with our own scripts for the modes and their slopes", "known_error": "In our tests on 14 insulators without moments, half of 62 measured slopes, all under 10 cm⁻¹ per GPa, were met within 0.4, and nine in ten within 1.1."}, "notes": ["A Grüneisen parameter is −d ln ν/d ln V, and a slope is that times the frequency over the bulk modulus, both at zero pressure and 0 K.", "In our tests, two codes' Grüneisen parameters differed by up to 0.15 for lines above 170 cm⁻¹, and mostly by up to 0.4 for those from 90 to 150, and none under 90 was compared. For a line near 90 cm⁻¹ that pressure softens fast, they were −5.9 and −4.4.", "Polar modes are taken at their transverse frequencies.", "The cell's angles change too, so the axes' changes needn't add up to the volume's.", "The remaining notes are on the crystal's structure and ground state.", "The gap in r²SCAN is typically 20 to 30% too narrow, by our tests."], "values": {"highest_mode_slope_cm-1_per_GPa": 6.2, "highest_mode_gruneisen_parameter": 0.5, "least_gruneisen_parameter_of_modes_from_50_cm-1": -0.25, "modes": [{"frequency_cm-1": 125, "symmetry": "Ag", "allowed_in": "Raman", "gruneisen_parameter": 0.6, "slope_cm-1_per_GPa": 0.6, "kinetic_energy_and_motion": "O 63%, Mg 31%"}, {"frequency_cm-1": 144, "symmetry": "Au", "allowed_in": "infrared", "gruneisen_parameter": 2.1, "slope_cm-1_per_GPa": 2.5, "kinetic_energy_and_motion": "O 51%, Mg 46%"}, {"frequency_cm-1": 156, "symmetry": "Ag", "allowed_in": "Raman", "gruneisen_parameter": 1.5, "slope_cm-1_per_GPa": 1.9, "kinetic_energy_and_motion": "O 52%, Mg 35%"}, {"frequency_cm-1": 163, "symmetry": "Ag", "allowed_in": "Raman", "gruneisen_parameter": 0.4, "slope_cm-1_per_GPa": 0.6, "kinetic_energy_and_motion": "O 54%, Mg 38%"}, {"frequency_cm-1": 188, "symmetry": "Ag", "allowed_in": "Raman", "gruneisen_parameter": 0.6, "slope_cm-1_per_GPa": 0.9, "kinetic_energy_and_motion": "O 65%, Mg 19%, B 16%"}, {"frequency_cm-1": 198, "symmetry": "Au", "allowed_in": "infrared", "gruneisen_parameter": 0.62, "slope_cm-1_per_GPa": 1.0, "kinetic_energy_and_motion": "O 76%, Mg 20%"}, {"frequency_cm-1": 209, "symmetry": "Ag", "allowed_in": "Raman", "gruneisen_parameter": 0.49, "slope_cm-1_per_GPa": 0.9, "kinetic_energy_and_motion": "O 50%, Mg 45%"}, {"frequency_cm-1": 229, "symmetry": "Au", "allowed_in": "infrared", "gruneisen_parameter": 0.77, "slope_cm-1_per_GPa": 1.5, "kinetic_energy_and_motion": "O 73%, Mg 22%"}, {"frequency_cm-1": 238, "symmetry": "Ag", "allowed_in": "Raman", "gruneisen_parameter": 1.19, "slope_cm-1_per_GPa": 2.3, "kinetic_energy_and_motion": "O 61%, Mg 30%"}, {"frequency_cm-1": 270, "symmetry": "Ag", "allowed_in": "Raman", "gruneisen_parameter": 1.47, "slope_cm-1_per_GPa": 3.3, "kinetic_energy_and_motion": "O 71%, Mg 26%"}, {"frequency_cm-1": 274, "symmetry": "Au", "allowed_in": "infrared", "gruneisen_parameter": 1.32, "slope_cm-1_per_GPa": 3.0, "kinetic_energy_and_motion": "O 88%; bends B₂O₅ groups"}, {"frequency_cm-1": 283, "symmetry": "Au", "allowed_in": "infrared", "gruneisen_parameter": 0.88, "slope_cm-1_per_GPa": 2.1, "kinetic_energy_and_motion": "O 50%, Mg 43%"}, {"frequency_cm-1": 288, "symmetry": "Au", "allowed_in": "infrared", "gruneisen_parameter": 1.52, "slope_cm-1_per_GPa": 3.6, "kinetic_energy_and_motion": "O 77%, Mg 19%"}, {"frequency_cm-1": 294, "symmetry": "Ag", "allowed_in": "Raman", "gruneisen_parameter": 1.08, "slope_cm-1_per_GPa": 2.6, "kinetic_energy_and_motion": "O 70%, Mg 26%; turns B₂O₅ groups"}, {"frequency_cm-1": 311, "symmetry": "Ag", "allowed_in": "Raman", "gruneisen_parameter": 1.63, "slope_cm-1_per_GPa": 4.2, "kinetic_energy_and_motion": "O 62%, Mg 27%; stretches Mg–O"}, {"frequency_cm-1": 337, "symmetry": "Ag", "allowed_in": "Raman", "gruneisen_parameter": 1.19, "slope_cm-1_per_GPa": 3.3, "kinetic_energy_and_motion": "O 62%, Mg 28%"}, {"frequency_cm-1": 337, "symmetry": "Au", "allowed_in": "infrared", "gruneisen_parameter": 2.0, "slope_cm-1_per_GPa": 5.6, "kinetic_energy_and_motion": "Mg 53%, O 44%; stretches Mg–O"}, {"frequency_cm-1": 346, "symmetry": "Ag", "allowed_in": "Raman", "gruneisen_parameter": 1.78, "slope_cm-1_per_GPa": 5.1, "kinetic_energy_and_motion": "O 54%, Mg 44%; stretches Mg–O"}, {"frequency_cm-1": 352, "symmetry": "Au", "allowed_in": "infrared", "gruneisen_parameter": 1.78, "slope_cm-1_per_GPa": 5.2, "kinetic_energy_and_motion": "O 57%, Mg 41%; stretches Mg–O"}, {"frequency_cm-1": 355, "symmetry": "Ag", "allowed_in": "Raman", "gruneisen_parameter": 2.41, "slope_cm-1_per_GPa": 7.1, "kinetic_energy_and_motion": "Mg 48%, O 46%; stretches Mg–O"}, {"frequency_cm-1": 369, "symmetry": "Ag", "allowed_in": "Raman", "gruneisen_parameter": 1.62, "slope_cm-1_per_GPa": 5.0, "kinetic_energy_and_motion": "Mg 67%, O 28%; stretches Mg–O"}, {"frequency_cm-1": 372, "symmetry": "Au", "allowed_in": "infrared", "gruneisen_parameter": 1.29, "slope_cm-1_per_GPa": 4.0, "kinetic_energy_and_motion": "Mg 60%, O 36%; stretches Mg–O"}, {"frequency_cm-1": 374, "symmetry": "Au", "allowed_in": "infrared", "gruneisen_parameter": 1.84, "slope_cm-1_per_GPa": 5.7, "kinetic_energy_and_motion": "Mg 55%, O 39%; stretches Mg–O"}, {"frequency_cm-1": 400, "symmetry": "Au", "allowed_in": "infrared", "gruneisen_parameter": 1.96, "slope_cm-1_per_GPa": 6.5, "kinetic_energy_and_motion": "O 50%, Mg 45%; stretches Mg–O"}, {"frequency_cm-1": 412, "symmetry": "Ag", "allowed_in": "Raman", "gruneisen_parameter": 1.8, "slope_cm-1_per_GPa": 6.2, "kinetic_energy_and_motion": "Mg 48%, O 45%; stretches Mg–O"}, {"frequency_cm-1": 424, "symmetry": "Ag", "allowed_in": "Raman", "gruneisen_parameter": 1.51, "slope_cm-1_per_GPa": 5.3, "kinetic_energy_and_motion": "Mg 51%, O 46%; stretches Mg–O"}, {"frequency_cm-1": 430, "symmetry": "Au", "allowed_in": "infrared", "gruneisen_parameter": 1.62, "slope_cm-1_per_GPa": 5.8, "kinetic_energy_and_motion": "Mg 51%, O 44%; stretches Mg–O"}, {"frequency_cm-1": 483, "symmetry": "Ag", "allowed_in": "Raman", "gruneisen_parameter": 0.93, "slope_cm-1_per_GPa": 3.7, "kinetic_energy_and_motion": "O 81%; bends B₂O₅ groups"}, {"frequency_cm-1": 489, "symmetry": "Au", "allowed_in": "infrared", "gruneisen_parameter": 1.02, "slope_cm-1_per_GPa": 4.1, "kinetic_energy_and_motion": "O 70%, Mg 24%; bends B₂O₅ groups"}, {"frequency_cm-1": 542, "symmetry": "Au", "allowed_in": "infrared", "gruneisen_parameter": 0.62, "slope_cm-1_per_GPa": 2.8, "kinetic_energy_and_motion": "O 72%, B 21%; bends B₂O₅ groups"}, {"frequency_cm-1": 554, "symmetry": "Ag", "allowed_in": "Raman", "gruneisen_parameter": 0.81, "slope_cm-1_per_GPa": 3.7, "kinetic_energy_and_motion": "O 71%, Mg 15%; bends B₂O₅ groups"}, {"frequency_cm-1": 606, "symmetry": "Au", "allowed_in": "infrared", "gruneisen_parameter": 0.27, "slope_cm-1_per_GPa": 1.4, "kinetic_energy_and_motion": "O 80%, B 19%; bends B₂O₅ groups"}, {"frequency_cm-1": 634, "symmetry": "Ag", "allowed_in": "Raman", "gruneisen_parameter": 0.2, "slope_cm-1_per_GPa": 1.1, "kinetic_energy_and_motion": "O 72%, B 25%; bends B₂O₅ groups"}, {"frequency_cm-1": 672, "symmetry": "Au", "allowed_in": "infrared", "gruneisen_parameter": -0.22, "slope_cm-1_per_GPa": -1.2, "kinetic_energy_and_motion": "B 69%, O 31%; bends B₂O₅ groups"}, {"frequency_cm-1": 695, "symmetry": "Ag", "allowed_in": "Raman", "gruneisen_parameter": 0.01, "slope_cm-1_per_GPa": 0.0, "kinetic_energy_and_motion": "B 58%, O 38%; bends B₂O₅ groups"}, {"frequency_cm-1": 705, "symmetry": "Ag", "allowed_in": "Raman", "gruneisen_parameter": -0.21, "slope_cm-1_per_GPa": -1.2, "kinetic_energy_and_motion": "B 59%, O 41%; bends B₂O₅ groups"}, {"frequency_cm-1": 705, "symmetry": "Au", "allowed_in": "infrared", "gruneisen_parameter": -0.25, "slope_cm-1_per_GPa": -1.5, "kinetic_energy_and_motion": "B 79%, O 21%; bends B₂O₅ groups"}, {"frequency_cm-1": 712, "symmetry": "Au", "allowed_in": "infrared", "gruneisen_parameter": 0.36, "slope_cm-1_per_GPa": 2.1, "kinetic_energy_and_motion": "O 77%, B 21%; bends B₂O₅ groups"}, {"frequency_cm-1": 712, "symmetry": "Ag", "allowed_in": "Raman", "gruneisen_parameter": 0.35, "slope_cm-1_per_GPa": 2.1, "kinetic_energy_and_motion": "O 64%, B 33%; bends B₂O₅ groups"}, {"frequency_cm-1": 835, "symmetry": "Au", "allowed_in": "infrared", "gruneisen_parameter": 0.52, "slope_cm-1_per_GPa": 3.6, "kinetic_energy_and_motion": "O 79%, B 19%; stretches B–O symmetrically"}, {"frequency_cm-1": 846, "symmetry": "Ag", "allowed_in": "Raman", "gruneisen_parameter": 0.51, "slope_cm-1_per_GPa": 3.6, "kinetic_energy_and_motion": "O 80%, B 19%; stretches B–O symmetrically"}, {"frequency_cm-1": 1026, "symmetry": "Au", "allowed_in": "infrared", "gruneisen_parameter": 0.48, "slope_cm-1_per_GPa": 4.1, "kinetic_energy_and_motion": "O 93%; stretches B–O symmetrically"}, {"frequency_cm-1": 1027, "symmetry": "Ag", "allowed_in": "Raman", "gruneisen_parameter": 0.48, "slope_cm-1_per_GPa": 4.1, "kinetic_energy_and_motion": "O 92%; stretches B–O symmetrically"}, {"frequency_cm-1": 1144, "symmetry": "Au", "allowed_in": "infrared", "gruneisen_parameter": 0.53, "slope_cm-1_per_GPa": 5.1, "kinetic_energy_and_motion": "B 54%, O 46%; stretches B–O antisymmetrically"}, {"frequency_cm-1": 1181, "symmetry": "Ag", "allowed_in": "Raman", "gruneisen_parameter": 0.52, "slope_cm-1_per_GPa": 5.0, "kinetic_energy_and_motion": "B 56%, O 43%; stretches B–O antisymmetrically"}, {"frequency_cm-1": 1278, "symmetry": "Au", "allowed_in": "infrared", "gruneisen_parameter": 0.44, "slope_cm-1_per_GPa": 4.7, "kinetic_energy_and_motion": "B 67%, O 33%; stretches B–O symmetrically"}, {"frequency_cm-1": 1289, "symmetry": "Ag", "allowed_in": "Raman", "gruneisen_parameter": 0.45, "slope_cm-1_per_GPa": 4.8, "kinetic_energy_and_motion": "B 65%, O 35%; stretches B–O symmetrically"}, {"frequency_cm-1": 1417, "symmetry": "Ag", "allowed_in": "Raman", "gruneisen_parameter": 0.51, "slope_cm-1_per_GPa": 6.0, "kinetic_energy_and_motion": "B 73%, O 26%; stretches B–O antisymmetrically"}, {"frequency_cm-1": 1418, "symmetry": "Au", "allowed_in": "infrared", "gruneisen_parameter": 0.52, "slope_cm-1_per_GPa": 6.1, "kinetic_energy_and_motion": "B 76%, O 24%; stretches B–O antisymmetrically"}, {"frequency_cm-1": 1477, "symmetry": "Ag", "allowed_in": "Raman", "gruneisen_parameter": 0.51, "slope_cm-1_per_GPa": 6.3, "kinetic_energy_and_motion": "B 74%, O 26%; stretches B–O antisymmetrically"}, {"frequency_cm-1": 1496, "symmetry": "Au", "allowed_in": "infrared", "gruneisen_parameter": 0.5, "slope_cm-1_per_GPa": 6.2, "kinetic_energy_and_motion": "B 70%, O 30%; stretches B–O antisymmetrically"}], "bulk_modulus_GPa": 121, "percent_change_of_axes_for_1_percent_of_volume": {"a": 0.5, "b": 0.24, "c": 0.29}}, "structure": {"cell": {"a": 3.111, "b": 6.162, "c": 9.202, "alpha": 104.43, "beta": 90.26, "gamma": 92.08}, "sites": [["Mg", "2i", 0.2313, 0.2098, 0.3543], ["Mg", "2i", 0.2657, 0.6271, 0.8973], ["B", "2i", 0.1644, 0.1205, 0.8308], ["B", "2i", 0.1995, 0.6817, 0.3569], ["O", "2i", 0.0632, 0.8618, 0.3001], ["O", "2i", 0.2357, 0.3042, 0.9466], ["O", "2i", 0.2416, 0.4775, 0.2583], ["O", "2i", 0.2708, 0.7249, 0.5053], ["O", "2i", 0.2771, 0.9069, 0.8197]], "relaxed_in": "r²SCAN", "starting_structure": "a measured one from the Crystallography Open Database"}, "ground_state": {"method": "r²SCAN", "program": "dft", "energy_above_hull_meV_per_atom": 0, "magnetic_order": "none"}, "notes_on_the_results": {"notes": ["A separate calculation of its harmonic spectrum, by frozen waves, found no imaginary mode at its own wavevectors."]}, "run_times": {"this_property": ["r²SCAN relaxation in a fixed cell, 9 runs (18 atoms, 240 k-points): from 18 s (3 steps) to 28 s (5 steps) on 16 vCPUs (AMD EPYC), summing to 3.4 min.", "r²SCAN DFPT Γ-point phonons with their ground state, 3 runs (18 atoms, 60 k-points): 24 to 29 s each on 16 vCPUs (AMD EPYC), summing to 80 s.", "Together these used 76 vCPU-minutes."]}}